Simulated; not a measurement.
{"formula": "NiInGaF6", "space_group": "P312", "property": "surface energy and band edges", "of": {"face": "(1 0 -1 2)", "terminations": ["half a plane of InF2, with F at 0.65 Å beneath it as cut", "half a plane of InF2, with F at 0.66 Å and NiF at 0.79 Å beneath it as cut"]}, "method": {"name": "r²SCAN+U (U = 2.4 eV on Ni) on a slab", "program": "dft"}, "notes": ["The cut leaves half of one plane on each side, and a face that ends in a whole plane can have very different values.", "The cut breaks 8.8 In–F (2.75 Å), 1.8 Ga–F (1.90 Å) and 1.8 Ni–F (2.01 Å) bonds per nm², for the two new faces together.", "The slab's two sides differ, so its energy and stress are their means, and any pair of numbers is in the order of the terminations.", "With a U, the d or f electrons at a face may have several states, and no other was sought.", "The slab is bare and stoichiometric. A learned potential (PET-OMat) chose its cut.", "The remaining notes are on the crystal's structure and ground state.", "In our tests on five chlorides and bromides, the gap in r²SCAN with a U was up to 1.5 eV too narrow. We have tested no fluoride, whose gap may be several eV too narrow.", "r²SCAN+U can choose the wrong magnetic order, or give one to a crystal that really has none."], "caution": "Some of these results are doubtful; see the notes after them.", "values": {"mean_surface_energy_J_per_m2": null, "ionisation_energy_eV": null, "electron_affinity_eV": null}, "structure": {"cell": {"a": 5.212, "c": 6.013}, "sites": [["Ni", "1a", 0, 0, 0], ["In", "1d", "1/3", "2/3", 0.5], ["Ga", "1e", "2/3", "1/3", 0], ["F", "6l", 0.3492, 0.0475, 0.8231]], "relaxed_in": "r²SCAN+U (U = 2.4 eV on Ni)", "starting_structure": "a calculated one from the Alexandria database", "slab": {"atoms": 126, "thickness_A": 17.5, "surface_cell": {"a": 10.42, "b": 10.85, "gamma": 90.0}}}, "ground_state": {"method": "r²SCAN+U", "program": "dft", "energy_above_hull_meV_per_atom": 99, "magnetic_order": "ferromagnetic", "kind_of_order_is_decided_in_this_method": false}, "notes_on_the_results": {"notes": ["As cut, the slab has an electric field inside, from a polar cut or from charge that passes between its sides, and it wasn't relaxed. Another termination of this face needn't have one. Such a field tilts a slab's levels, and makes its energy depend on its thickness. So its figures are unreliable, and none is given as a value.", "The remaining notes are on the crystal's structure and ground state.", "The lowest calculated mixture of competing phases rests on the fitted energy of Ni, with which that metal's compounds are usually off by 0.1 eV for each of its atoms, and seldom by over 0.3. Alloys and other metal-rich compounds of Ni are left out in r²SCAN+U, and one of them might lower the mixture.", "The magnetic order is undecided, since the lowest states are too close to rank with confidence.", "The gap depends on the order: in r²SCAN+U and on the same k-points, another state, with opposed spins and no net moment, has a gap that is 0.16 eV wider."], "on_the_method": {"known_error": "None applies, since it gives no value."}}, "run_times": {"this_property": ["The learned potential PET-OMat, first guess at the structure, which DFT may not use (9 atoms): 9 s on 4 vCPUs (AMD EPYC).", "The learned potential PET-OMat, screening and relaxations of candidate slabs, 4 runs (at most 96 atoms): from 68 s (1 face) to 5.1 min (13 faces) on 16 vCPUs (AMD EPYC), summing to 9.2 min.", "r²SCAN+U relaxation in a fixed cell, 8 runs (spin-polarised, cell with vacuum): from 47 s (36 atoms, 6 k-points, 5 steps) to 2.6 min (81 atoms, 6 k-points, 8 steps) on 16 vCPUs (AMD EPYC), summing to 11 min.", "r²SCAN+U single point, 11 runs (spin-polarised, cell with vacuum): from 26 s (36 atoms, 6 k-points) to 3.6 min (126 atoms, 4 k-points) on 16 vCPUs (AMD EPYC), summing to 12 min.", "r²SCAN+U single point, 6 runs (spin-polarised): from 23 s (9 atoms, 117 k-points) to 64 s (36 atoms, 4 k-points, cell with vacuum) on 4 vCPUs (AMD EPYC), summing to 3.7 min.", "r²SCAN+U single point with band energies, 4 runs (spin-polarised, cell with vacuum): from 1.7 min (54 atoms, 12 k-points, bands at 14 k-points) to 3.3 min (81 atoms, 9 k-points, bands at 14 k-points) on 16 vCPUs, summing to 9.2 min.", "r²SCAN+U single point with band energies, 2 runs (9 atoms, bands at 1 k-point, spin-polarised): 7 s (48 k-points) and 9 s (4×4×4 k-mesh) on 4 vCPUs (AMD EPYC).", "HSE06 single point with band energies (9 atoms, 48 k-points, bands at 3 k-points, spin-polarised): 25 s on 16 vCPUs (AMD EPYC).", "HSE06 single point, 4 runs (spin-polarised, cell with vacuum): from 93 s (36 atoms, 4 k-points) to 2.6 min (54 atoms, 4 k-points) on 16 vCPUs (AMD EPYC), summing to 7.9 min.", "Together these used 14 vCPU-hours.", "These runs were for 5 cuts of its faces together."]}}